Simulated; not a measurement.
{"formula": "Ba3BiN", "space_group": "P6_3/mmc", "property": "core-level shift in X-ray photoemission", "of": {"line": "N 1s", "reference": "TiN, in space group 225"}, "method": {"name": "r²SCAN without spin–orbit coupling, with a core electron taken out of one atom in a supercell of 60 atoms, and the valence electrons relaxed (ΔSCF). Our own script subtracts the reference crystal's result", "program": "VASP 6.6.1, with our DFT code and pydefect 0.10.1 for a charged supercell's images", "known_error": "In our tests on 31 lines of mostly covalent crystals with a gap and no oxygen or halogen, it missed the measured shifts by 0.3 eV on average, usually too high, and by about 0.9 in diamond, AlN and ZnS, while in ionic oxides most shifts were about 1 eV too high."}, "notes": ["The hole leaves the supercell charged. The screening part includes a correction of +0.17 eV for its periodic images, with the electrons' permittivity of 9.3 to 10.0 that our DFT code gives in r²SCAN.", "Counted from the valence band's top, as the known error's measurements of such crystals are too, a shift tells as much of that top as of the atom's charge. Counted from the Fermi level, as most spectra are, the line would lie higher by up to that top's real distance from the conduction band. The top is r²SCAN's, whose error differs between kinds of state, so a small shift between two crystals with unlike tops may be the functional's.", "If the valence band's top is mainly of the p states of Bi, spin–orbit coupling would raise it, and the shift with it, by tenths of an eV.", "A positive shift is a higher binding energy than the reference's. The initial-state part is from the level's depth in the ground state, and the screening part is positive where the hole is screened less well than in the reference. Satellites, vibrations and surfaces are left out.", "The level's depth is from the crystal's own cell, and the screening part from two runs of the supercell with the same settings, with the hole and without. There the hole's atom is a species of its own, and the others may have softer PAW files.", "The reference was calculated at its measured structure.", "The remaining notes are on the crystal's structure and ground state.", "Without spin–orbit coupling, the gap in r²SCAN+rVV10 of a compound of Pb, Bi or Po can be far wider than the real one, as it is in PbTe and Bi₂Te₃.", "With spin–orbit coupling a gap in r²SCAN+rVV10 is usually too narrow, so it needn't be nearer the real one than the gap without."], "caution": "The crystal's structure or ground state is in some doubt; see the notes after the results.", "structure": {"cell": {"a": 7.616, "c": 6.668}, "sites": [["Ba", "6h", 0.8413, 0.6826, 0.25], ["Bi", "2c", "1/3", "2/3", 0.25], ["N", "2a", 0, 0, 0]], "relaxed_in": "r²SCAN+rVV10", "starting_structure": "a calculated one from the Materials Project"}, "values": {"binding_energy_from_the_valence_band_top_eV": 394.37, "binding_energy_shift_eV": -2.8, "initial_state_part_eV": -2.68, "screening_part_eV": -0.12, "counted_from": "the valence band's top", "reference_counted_from": "the Fermi level"}, "ground_state": {"method": "r²SCAN+rVV10", "program": "our DFT code", "energy_above_hull_meV_per_atom": 0, "magnetic_order": "none"}, "notes_on_the_results": {"notes": ["The remaining notes are on the crystal's structure and ground state.", "Learned potentials relaxed some other structures of this formula and put them higher, and DFT didn't calculate them, so one may still be lower."]}, "run_times": {"this_property": ["Our DFT code, r²SCAN DFPT permittivity and Born charges with their ground state (10 atoms, 150 k-points, further k-points of its own for the field's response): 33 s on 16 vCPUs (AMD EPYC).", "pydefect, image-charge correction: 1 s on 4 vCPUs (Intel Xeon).", "Its runs, timed or not, include those on its reference."]}}